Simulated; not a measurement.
{"film": "amorphous In–Ga oxide (In:Ga = 1:5)", "defect": "an added H₂ molecule", "series": "H₂ molecules in amorphous In–Ga oxide (In:Ga = 1:5), from site to site", "method": "Plane-wave PAW DFT in our DFT code, at the one k-point (¼, ¼, ¼) and at the film's own fixed lattice. r²SCAN found the structures, with the middle of a smooth cutoff at 330 eV in the searches and then at 540 eV. HSE06, DD-PBE0 and HISS are single points at those structures, at 510 eV. DD-PBE0 has 1/ε∞ = 0.298 of exact exchange, by the film's calculated ε∞, and HISS is a double range-separated hybrid. An even number of electrons was relaxed without spin, and then tested for a lower magnetic state in r²SCAN, but in the hybrids only at saddles with a narrow gap. \"HSE06, relaxed\" is no single point, but has each structure converged again in HSE06. At each charge DFT relaxed starting structures about the site, and for a full shell that stayed there a learned potential proposed more. The lowest form at the site was taken, which needn't be the lowest in the cell. Where hops were searched, it then settled, step by step, into any lower minimum that it reaches with its electrons kept, either over less than 0.2 eV or, if that minimum is no hop away, by a way no higher than its lowest hop. Values are for the settled form unless they say otherwise. Only intact H₂ was searched, and a split pair may lie lower. Its turning is treated as a harmonic vibration, which is crude in a wide void. A formation energy has the Fermi level at the conduction edge, counts O from ½O₂ and H from ½H₂ at rest, and has Kumagai and Oba's correction for a charge's images. A level (q/q′) is the Fermi level at which those charges tie. Levels are counted from the same method's conduction edge in the perfect cell, with its atoms at rest, so a negative one is in the gap and a positive one in the band. That edge is at Γ, from a 2×2×2 mesh. Electrons that spread over more than a quarter of the atoms are the band's, and give no value. Atoms' shares and charges, lengths and harmonic wavenumbers are r²SCAN's. A free energy adds the ideal gas and three modes for each atom that comes or goes, and no other change in the film's vibrations or edges. To see whether the glass itself had relaxed, each full shell's form was undone, with any missing O put back in the best of up to 25 holes. A form one hop away wasn't, and may include such a gain. It's the end of one of the lowest few hops, and others may end lower. In, Ga and Zn count as bonded to O within 2.65, 2.35 and 2.5 Å, and to H within 2.45, 2.2 and 2.25. A bond to O is broken or made if it passes that by 0.15 Å on both sides. Coordinates are in Å from the O, the vacant site, the H or the middle of two H.", "film's_making": "The film is modelled by 8 cubic, periodic and stoichiometric cells of 180 atoms, with no surface and no hydrogen of their own. A learned potential cooled each from a melt, at 10 K/ps from 1,900 to 700 K, at no pressure. r²SCAN relaxed the cells to zero pressure, though a cube keeps a shear stress of about 1 GPa, and aged them: it put a vacancy (neutral, and +2) or a proton at each O, or a hydride beside each metal atom, relaxed, undid that and relaxed again, and kept any form that was over 0.04 eV lower with no O–O or metal–metal bond. A wider search can still find lower ones. A sputtered or ALD film isn't made so, and its structure may differ.", "known_errors": "At 34 sites r²SCAN's search was repeated with twice the effort and another seed. Of their 60 forms, 49 kept their energy within 0.05 eV. Seven came out lower, by up to 0.4 eV (about 30% of r²SCAN's gap), and four higher, by up to 0.75. Forms in five compositions were relaxed again in cells eight times as large, in r²SCAN at the lower cutoff and with no new search. Some bare vacancies then gave their electrons to the band, and fell by 0.4 to 1.5 eV (30% of r²SCAN's gap or more), so the small cell can hold forms that a film wouldn't. They were all three neutral ones whose filled level lay within 0.3 eV of the conduction edge, three of 13 from there to 0.7, and seven of nine at +1 within 0.6, but none of 13 deeper forms. With electrons kept at the defect, 39 levels moved by 0.05 eV (root mean square; 4% of that gap), and 81 formation energies by 0.06, but 20 others, in which more than five atoms move over 0.5 Å, by 0.18 (15%). At the same structures, 16 r²SCAN levels differed in VASP by 0.04 eV, and 40 formation energies by 0.07 (root mean squares; 3 and 5% of the gap). From each method's conduction edge, 29 levels lay on average 0.57 eV higher in r²SCAN than in the RPA with G₀W₀'s edge, and 0.40 higher in HSE06 (19 and 14% of G₀W₀'s gap). DD-PBE0's and HISS's differed from the RPA's by 2 and 5% of it (root mean squares), though their gaps are 17% wider.", "lab_check": "We found no measured energy of H₂ in such a film, so that is unchecked. In crystalline ZnO, r²SCAN's harmonic H–H stretch was 1.4% under the one that measured lines imply.", "cell": {"atoms": "In12 Ga60 O108", "side_Å": 13.06, "film's_density_g/cm³": 5.5}, "site": "cell 4, site 177, an O that was chosen beside its cell's widest void", "cell's_gap_eV": {"r²SCAN": 2.01, "HSE06": 3.14, "DD-PBE0": 4.34, "HISS": 4.18, "HSE06, relaxed": 3.17}, "charges": [{"charge": "0", "starting_structures": "33, of which 2 went to another place or bonding", "hydrogen_is": "H₂", "hydrogen": [{"nearest_O_Å": 2.767, "other_H_Å": 0.75, "Bader_charge_e": -0.08}, {"nearest_O_Å": 2.274, "other_H_Å": 0.75, "Bader_charge_e": 0.07}], "from_the_chosen_site_Å": 2.19, "film's_change": {"furthest_move": "O by 1.11 Å", "move_over_0.5_Å": "4 O and 2 Ga", "bonds_broken": "3 Ga–O", "bonds_made": "2 Ga–O"}, "atoms_within_3.5_Å_xyz": "H 0.14 0.22 0.27; H -0.14 -0.22 -0.27; O -1.75 -0.55 -1.84; Ga 2.65 0.15 0.43; O -0.85 2.37 -1.20; O 1.94 -1.02 1.96; O -1.22 -0.67 2.64; O 2.53 -1.50 -0.56; Ga -1.50 1.12 -2.41; Ga 0.57 -0.38 3.04; O 2.65 1.11 -1.23; O 2.19 1.85 1.35; Ga -2.11 -1.91 1.51; O -0.69 -2.97 1.11; In 1.37 -2.92 0.63; Ga -2.05 2.70 0.22; O -3.29 -0.89 0.51", "H's_wavenumbers_cm⁻¹": [4258, 512, 464, 338, 269, 166], "formation_energy_eV": {"r²SCAN": -0.02, "HSE06": 0.14, "DD-PBE0": 0.16, "HISS": 0.2}, "to_add_for_a_free_energy_eV": {"for its H, against 0.05 bar of H₂": {"100 °C": 0.55}}}], "notes": ["At charge 0, relaxing in HSE06 led to another structure, with a move of 0.6 Å, so that has no value."], "note_on_the_runs": "A run of rough relaxations has up to four, with the time of all and the steps of the longest.", "run_times": ["rough r²SCAN relaxations of a search, in our DFT code, 10 runs (180 to 182 atoms): 74 to 1,968 s each on 4 vCPUs (AMD EPYC, Intel Xeon).", "relaxations with a learned potential, and not DFT (182 atoms): 9 s on one shared H100.", "rough r²SCAN relaxations of a search, in our DFT code (180 atoms): 8 s on one H100.", "r²SCAN relaxation and single point, in our DFT code, 2 runs (180 to 182 atoms): 12 to 18 s each on one H100.", "single points in HSE06, DD-PBE0, HISS, with the search for lower states, in our DFT code (182 atoms): 41 s on one H100.", "HSE06 relaxation and single point, in our DFT code (182 atoms): 27 s on one H100.", "r²SCAN force constants by finite differences, in our DFT code (182 atoms): 976 s on 8 vCPUs (AMD EPYC 9755).", "the molecule H₂ in each method, in our DFT code (2 atoms): 52 s on one H200.", "rough r²SCAN relaxations of a search, in our DFT code (180 atoms): 13 s on one H200.", "r²SCAN relaxation and single point, in our DFT code (180 atoms): 11 s on one H200.", "single points in HSE06, DD-PBE0, HISS, with the search for lower states, in our DFT code (180 atoms): 37 s on one H200.", "HSE06 relaxation and single point, in our DFT code (180 atoms): 20 s on one H200.", "single points in r²SCAN, HSE06, DD-PBE0, HISS, with the search for lower states, in our DFT code (180 atoms): 137 s on one H200.", "single points in HSE06, with the search for lower states, in our DFT code (180 atoms): 36 s on one H200."]}